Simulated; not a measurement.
{"formula": "La2MgS4", "space_group": "Pnma", "property": "band gap", "method": {"name": "HSE06, without phonons or spin–orbit coupling, but for the values that name the coupling", "program": "dft", "known_error": "In our tests on 150 semiconductors to which it gave 1 to 4 eV, HSE06 missed the measured gap by 0.3 eV on average, and was up to about 1 eV too narrow in ionic ones."}, "values": {"band_gap_eV": 3.71, "gap_type": "direct", "valence_top_at": "Γ", "conduction_bottom_at": "Γ", "least_direct_gap_eV": 3.71, "band_gap_with_spin_orbit_eV": 3.7}, "structure": {"cell": {"a": 14.031, "b": 8.392, "c": 6.666}, "sites": [["La", "4a", 0, 0, 0], ["La", "4c", 0.2261, 0.25, 0.4835], ["Mg", "4c", 0.4014, 0.25, 0.9177], ["S", "4c", 0.062, 0.25, 0.7369], ["S", "4c", 0.4094, 0.25, 0.277], ["S", "8d", 0.1714, 0.5226, 0.2419]], "relaxed_in": "r²SCAN+rVV10", "starting_structure": "a calculated one from the Materials Project"}, "ground_state": {"method": "r²SCAN+rVV10", "program": "dft", "energy_above_hull_meV_per_atom": 102, "band_gap_eV": 3.17, "magnetic_order": "none"}, "notes_on_the_results": {"notes": ["The gap with spin–orbit coupling is HSE06's, less the 0.01 eV that the coupling takes from the gap in r²SCAN on this structure.", "The remaining notes are on the crystal's structure and ground state.", "Another structure of this formula, one from the Materials Project in space group Pca2_1, lies 22 meV per atom below the crystal."]}, "run_times": {"this_property": ["HSE06 single point with band energies (28 atoms, 8 k-points, bands at 5 k-points): 25 s on 32 vCPUs (AMD EPYC).", "r²SCAN single point (28 atoms, 18 k-points): 23 s on 4 vCPUs (AMD EPYC).", "r²SCAN single point (28 atoms, 48 k-points): 12 s on 16 vCPUs (AMD EPYC).", "r²SCAN single point with band energies, 2 runs (28 atoms, 18 k-points): 21 s (bands at 32 k-points) and 35 s (bands at 80 k-points) on 16 vCPUs (AMD EPYC).", "r²SCAN+SOC single point with band energies (28 atoms, 18 k-points, with a search for the band edges over many further k-points): 61 s on 16 vCPUs (Intel Xeon).", "Together these used 49 vCPU-minutes.", "Of these, the runs added for a study of the band edges with spin–orbit coupling (methods run: r²SCAN, r²SCAN+SOC) used 36 vCPU-minutes.", "A calculation may also rest on runs that weren't added for it."]}}